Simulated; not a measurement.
{"formula": "LaRhZn11", "space_group": "C2/m", "property": "orbital make-up of the electronic states", "method": {"name": "r²SCAN, with Löwdin's projections of the states", "program": "our DFT code", "known_error": "In our tests on 61 crystals, our DFT code and VASP agreed within 0.05 eV on a centre and 1 point on a share nine times in ten, but another choice of orbitals often changes a share by 10 to 60% of itself, and typically moves a centre by 0.1 eV, or by 0.3 for an early metal's d and 0.7 for a metal's p."}, "notes": ["Our DFT code projects the states on free atoms' orbitals, made orthogonal by Löwdin's method, and our own script averages over energy, so counts and shares are approximate.", "A shell's centre is the mean energy of the middle 80% of its filled states, over all its element's atoms, and its marks are the means around their 10% and 90% points. Its count includes its share of the bonds, so a formally empty shell has one too.", "In our tests against measurement (in arXiv:1505.05245 and arXiv:2007.11150), r²SCAN put the d states of Zn and Cd 1.6 to 3.2 eV too high.", "Energies are from the Fermi level, and states are counted down to −12 eV, or −17 for La 5d and Zn 3d. A shell may have gaps between its marks, so its centre is a mean and needn't be a level. Weight in a distant band can pull a mark far out, and the centre too.", "Densities of states are of both spins, and are converged to about 5%, except beside narrow peaks and in dips. Those at the Fermi level are averaged over about 0.1 eV, so beside a steep edge they take in its tail.", "The d shell of La is wide enough to take in part of the neighbours' states, so its weight in the filled states and at the Fermi level can be too high.", "The f shell of La is empty in the free atom, so its count is mixed in from other states, and its weight in the filled states and at the Fermi level depends much on the projection."], "caution": "Some of these results are doubtful; see the notes after them.", "structure": {"cell": {"a": 5.06, "b": 12.727, "c": 6.824, "beta": 111.38}, "sites": [["La", "2a", 0, 0, 0], ["Rh", "2c", 0, 0, 0.5], ["Zn", "2d", 0, 0.5, 0.5], ["Zn", "4e", 0.25, 0.25, 0], ["Zn", "8j", 0.1153, 0.386, 0.2283], ["Zn", "8j", 0.1605, 0.176, 0.3594]], "relaxed_in": "r²SCAN", "starting_structure": "a calculated one from the Alexandria database"}, "values": {"filled_shells": {"La 5d": {"electrons_per_atom": 3.3, "centre_eV": -2.19, "lower_mark_eV": -6.6, "upper_mark_eV": -0.3}, "La 4f": {"electrons_per_atom": 0.2, "centre_eV": -1.87, "lower_mark_eV": -6.1, "upper_mark_eV": -0.2}, "Rh 4d": {"electrons_per_atom": 8.8, "centre_eV": -2.54, "lower_mark_eV": -4.8, "upper_mark_eV": -1.0}, "Zn 3d": {"electrons_per_atom": 10.0, "centre_eV": -7.6, "lower_mark_eV": -8.3, "upper_mark_eV": -7.1}}, "states_at_the_fermi_level_per_eV_per_atom": 0.31, "mean_states_per_eV_per_atom_in_ranges_from_the_fermi_level": {"−1.5 to 0 eV": 0.4, "−0.3 to 0 eV": 0.33, "0 to 0.3 eV": 0.35, "0 to 1.5 eV": 0.29}, "shares_at_the_fermi_level_percent": {"La 5d": 24, "Rh 4d": 14, "Zn 3d": 2, "La 4f": 2, "the rest": 58}, "states_at_the_fermi_level_per_eV_per_atom_of_its_element": {"La 5d": 0.98, "La 4f": 0.08, "Rh 4d": 0.56, "Zn 3d": 0.008}}, "ground_state": {"method": "r²SCAN", "program": "our DFT code", "energy_above_hull_meV_per_atom": 43, "magnetic_order": "none"}, "notes_on_the_results": {"notes": ["Within 1.5 eV of the Fermi level the density of states, per eV and atom and averaged over about 0.1 eV, is highest (0.49) at −1.05 eV. Within 1.5 eV of the Fermi level it is lowest (0.24) at +1.25 eV.", "The rest of the states lies in shells that aren't named, such as most elements' outer s, or in no orbital, as between the atoms. At the Fermi level it is so large that the named shells are a poor description. Most metals' empty p shells aren't projected on, so their neighbours' counts and shares take in part of that weight."]}, "run_times": {"this_property": ["Our DFT code, r²SCAN single point with density of states (13 atoms, 384 k-points, 2,475-point k-mesh for the density of states): 52 s on 16 vCPUs (AMD EPYC)."]}}